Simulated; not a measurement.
{"formula": "MnPdZnGa", "space_group": "F-43m", "property": "magnetic ground state among collinear orders", "method": {"name": "r²SCAN", "program": "dft", "known_error": "On metals of V to Ni other than oxides and halides in our tests, it told rightly whether a magnet has a net moment or is an antiferromagnet in 82 of 96, made strong magnets' net moments 14% too large on average, and gave moments to 13 of 22 that have no magnetic order. Its competing phases and elements may have used any of our builds. Put on one zero, their energies agreed within 0.13 meV per atom in nine of ten, but about one magnetic run in fifty ended in another state."}, "notes": ["The moments are spins alone, and a site's is that within a sphere whose radius is about 0.4 of its atom's shortest bond.", "Moments that are too large can reverse the polarisation's sign, as they do in iron.", "In our tests r²SCAN made most magnetic metals' net moments too large, a few by over half. A weak moment can be several times too large, and even a large one may not be real."], "caution": "Some of these results are doubtful; see the notes after them.", "values": {"magnetic_order": "ferromagnetic", "kind_of_order_is_decided_in_this_method": true, "net_moment_μB_per_formula_unit": 4.0, "magnetisation_T": 0.81, "site_moments_μB": {"Mn": 3.89, "Pd": 0.12, "Ga": -0.06}, "spin_polarisation_at_fermi_level_percent": -19, "list_of_orders": [{"order": "parallel spins", "energy_meV_per_magnetic_atom": 0}, {"order": "spins opposed in 1/3 of the Mn–Mn pairs at 4.33 Å and 1/3 at 6.12 Å", "energy_meV_per_magnetic_atom": 59}, {"order": "spins opposed in 2/3 of the Mn–Mn pairs at 4.33 Å and none at 6.12 Å", "energy_meV_per_magnetic_atom": 62}, {"order": "spins opposed in 2/3 of the Mn–Mn pairs at 4.33 Å and 1/3 at 6.12 Å", "energy_meV_per_magnetic_atom": 119}]}, "structure": {"cell": {"a": 6.121}, "sites": [["Mn", "4a", 0, 0, 0], ["Pd", "4b", 0.5, 0.5, 0.5], ["Zn", "4c", 0.25, 0.25, 0.25], ["Ga", "4d", 0.75, 0.75, 0.75]], "relaxed_in": "r²SCAN", "starting_structure": "a calculated one from the Alexandria database"}, "ground_state": {"method": "r²SCAN", "program": "dft", "energy_above_hull_meV_per_atom": 51}, "notes_on_the_results": {"notes": ["By their coarse meshes of k-points, the list's energies can be several meV off.", "The polarisation is averaged over about 0.1 eV, and is negative since it favours the minority spin.", "This is the lowest state found from five collinear starts. The list's distances and energies, per Mn, are from rougher runs with fewer k-points, on the structure relaxed from parallel spins. With the two compared states relaxed and with the full k-points, the best other state (spins opposed in 2/3 of the pairs at 4.33 Å and none at 6.12 Å) lies 50 meV per Mn higher. The list leaves out further states, from +149 up."]}}